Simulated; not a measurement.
{"formula": "BaFe3(PO4)3", "space_group": "Imma", "property": "infrared spectrum", "method": {"name": "r²SCAN+U (U = 2.5 eV on Fe), from the harmonic vibrations at Γ and the Born charges, with those charges from Berry phases, and with the electronic permittivity in HSE06", "program": "dft", "known_error": "In our tests of r²SCAN on 200 measured infrared and Raman lines of 41 crystals, half of the frequencies were within 1.6% and nine in ten within 7%, soft ones worst, but no intensity was compared with a measurement; none of those tests was on a magnet."}, "notes": ["In our tests HSE06's electronic permittivity was 5% below the measured one in MnO, and 7 to 25% below PBEsol+U's in four oxides.", "By symmetry, the optical modes are 14Ag + 12B1g + 13B2g + 15B3g, seen in Raman spectra alone; 17B1u + 14B2u + 15B3u, seen in infrared spectra alone; and 11Au, seen in neither.", "Only a few kinds of bond are examined in naming a mode's motion, so it may also stretch others.", "The lines are at their harmonic, transverse frequencies. Stability away from Γ wasn't calculated. Intensities are areas, averaged over directions and for a mole of the formula as it's written. A relative one has the largest as 100, and is null where symmetry forbids the line. Brackets give the direction of the field that is absorbed. Only the main shares of the kinetic energy are given.", "The remaining notes are on the crystal's structure and ground state.", "In our tests on oxides, the gap in r²SCAN with a U missed measured ones by 0.5 eV on average, and was about as often too wide as too narrow.", "r²SCAN+U can choose the wrong magnetic order, or give one to a crystal that really has none."], "caution": "Some of these results are doubtful; see the notes after them.", "values": {"infrared_active_lines": 46, "strongest_line_cm-1": 888, "its_intensity_km_per_mol": 2481, "total_intensity_km_per_mol": 15148, "highest_polar_longitudinal_frequency_cm-1": 1172, "lines": [{"frequency_cm-1": 62, "symmetry": "B3g", "relative_intensity": null, "raman_active": true, "kinetic_energy": "Ba 86%"}, {"frequency_cm-1": 85, "symmetry": "B1g", "relative_intensity": null, "raman_active": true, "kinetic_energy": "Fe 45%, O 37%, P 18%"}, {"frequency_cm-1": 85, "symmetry": "B3u (∥ a)", "relative_intensity": 1, "raman_active": false, "kinetic_energy": "Ba 40%, Fe 36%, O 18%"}, {"frequency_cm-1": 86, "symmetry": "B2u (∥ b)", "relative_intensity": 2, "raman_active": false, "kinetic_energy": "Ba 74%"}, {"frequency_cm-1": 86, "symmetry": "B2g", "relative_intensity": null, "raman_active": true, "kinetic_energy": "Ba 72%"}, {"frequency_cm-1": 87, "symmetry": "Ag", "relative_intensity": null, "raman_active": true, "kinetic_energy": "Ba 76%, O 16%"}, {"frequency_cm-1": 106, "symmetry": "B3g", "relative_intensity": null, "raman_active": true, "kinetic_energy": "Fe 57%, O 27%"}, {"frequency_cm-1": 112, "symmetry": "B1u (∥ c)", "relative_intensity": 0, "raman_active": false, "kinetic_energy": "Ba 55%, O 18%, Fe 17%"}, {"frequency_cm-1": 125, "symmetry": "B2g", "relative_intensity": null, "raman_active": true, "kinetic_energy": "O 46%, Ba 22%, P 16%"}, {"frequency_cm-1": 127, "symmetry": "B3u (∥ a)", "relative_intensity": 0, "raman_active": false, "kinetic_energy": "Fe 44%, Ba 34%"}, {"frequency_cm-1": 137, "symmetry": "B1u (∥ c)", "relative_intensity": 0, "raman_active": false, "kinetic_energy": "Fe 66%, O 26%"}, {"frequency_cm-1": 143, "symmetry": "Au", "relative_intensity": null, "raman_active": false, "kinetic_energy": "Fe 44%, O 44%"}, {"frequency_cm-1": 144, "symmetry": "B1g", "relative_intensity": null, "raman_active": true, "kinetic_energy": "O 51%, Fe 41%"}, {"frequency_cm-1": 146, "symmetry": "B3g", "relative_intensity": null, "raman_active": true, "kinetic_energy": "Fe 58%, O 28%"}, {"frequency_cm-1": 155, "symmetry": "B1u (∥ c)", "relative_intensity": 0, "raman_active": false, "kinetic_energy": "Fe 57%, O 30%"}, {"frequency_cm-1": 164, "symmetry": "B2u (∥ b)", "relative_intensity": 9, "raman_active": false, "kinetic_energy": "Fe 87%"}, {"frequency_cm-1": 167, "symmetry": "B3u (∥ a)", "relative_intensity": 1, "raman_active": false, "kinetic_energy": "Fe 41%, O 35%, P 24%"}, {"frequency_cm-1": 168, "symmetry": "B1g", "relative_intensity": null, "raman_active": true, "kinetic_energy": "Fe 54%, O 38%"}, {"frequency_cm-1": 175, "symmetry": "B2u (∥ b)", "relative_intensity": 0, "raman_active": false, "kinetic_energy": "Fe 50%, O 49%"}, {"frequency_cm-1": 181, "symmetry": "B3g", "relative_intensity": null, "raman_active": true, "kinetic_energy": "O 68%, Fe 25%"}, {"frequency_cm-1": 182, "symmetry": "B1u (∥ c)", "relative_intensity": 11, "raman_active": false, "kinetic_energy": "Fe 51%, O 38%"}, {"frequency_cm-1": 188, "symmetry": "Ag", "relative_intensity": null, "raman_active": true, "kinetic_energy": "O 54%, P 23%, Fe 18%", "motion": "shifts PO₄ groups"}, {"frequency_cm-1": 195, "symmetry": "B1g", "relative_intensity": null, "raman_active": true, "kinetic_energy": "O 75%, Fe 23%", "motion": "turns PO₄ groups"}, {"frequency_cm-1": 199, "symmetry": "B3u (∥ a)", "relative_intensity": 5, "raman_active": false, "kinetic_energy": "O 78%, Fe 19%", "motion": "turns PO₄ groups"}, {"frequency_cm-1": 212, "symmetry": "B2g", "relative_intensity": null, "raman_active": true, "kinetic_energy": "O 78%"}, {"frequency_cm-1": 214, "symmetry": "Au", "relative_intensity": null, "raman_active": false, "kinetic_energy": "O 64%, Fe 27%"}, {"frequency_cm-1": 219, "symmetry": "B3g", "relative_intensity": null, "raman_active": true, "kinetic_energy": "O 69%, P 19%"}, {"frequency_cm-1": 223, "symmetry": "B1u (∥ c)", "relative_intensity": 2, "raman_active": false, "kinetic_energy": "Fe 53%, O 41%"}, {"frequency_cm-1": 226, "symmetry": "B3u (∥ a)", "relative_intensity": 15, "raman_active": false, "kinetic_energy": "O 56%, Fe 32%"}, {"frequency_cm-1": 229, "symmetry": "B3u (∥ a)", "relative_intensity": 0, "raman_active": false, "kinetic_energy": "O 70%, Fe 18%"}, {"frequency_cm-1": 231, "symmetry": "B2g", "relative_intensity": null, "raman_active": true, "kinetic_energy": "O 95%", "motion": "turns PO₄ groups"}, {"frequency_cm-1": 235, "symmetry": "Ag", "relative_intensity": null, "raman_active": true, "kinetic_energy": "O 55%, P 22%, Ba 19%", "motion": "shifts PO₄ groups"}, {"frequency_cm-1": 238, "symmetry": "B2u (∥ b)", "relative_intensity": 9, "raman_active": false, "kinetic_energy": "O 76%, Fe 15%", "motion": "turns PO₄ groups"}, {"frequency_cm-1": 239, "symmetry": "B1u (∥ c)", "relative_intensity": 14, "raman_active": false, "kinetic_energy": "O 51%, P 19%, Ba 18%", "motion": "shifts PO₄ groups"}, {"frequency_cm-1": 241, "symmetry": "B1g", "relative_intensity": null, "raman_active": true, "kinetic_energy": "O 66%, Fe 19%, P 15%", "motion": "stretches Fe–O"}, {"frequency_cm-1": 243, "symmetry": "Au", "relative_intensity": null, "raman_active": false, "kinetic_energy": "O 89%", "motion": "turns PO₄ groups"}, {"frequency_cm-1": 244, "symmetry": "B3g", "relative_intensity": null, "raman_active": true, "kinetic_energy": "O 65%, P 25%", "motion": "shifts PO₄ groups"}, {"frequency_cm-1": 245, "symmetry": "B2u (∥ b)", "relative_intensity": 6, "raman_active": false, "kinetic_energy": "O 69%, P 28%", "motion": "shifts PO₄ groups"}, {"frequency_cm-1": 256, "symmetry": "B1u (∥ c)", "relative_intensity": 0, "raman_active": false, "kinetic_energy": "Fe 54%, O 42%"}, {"frequency_cm-1": 258, "symmetry": "Ag", "relative_intensity": null, "raman_active": true, "kinetic_energy": "O 83%", "motion": "turns PO₄ groups"}, {"frequency_cm-1": 265, "symmetry": "B3u (∥ a)", "relative_intensity": 11, "raman_active": false, "kinetic_energy": "O 66%, Fe 26%", "motion": "stretches Fe–O"}, {"frequency_cm-1": 266, "symmetry": "B1g", "relative_intensity": null, "raman_active": true, "kinetic_energy": "O 86%", "motion": "turns PO₄ groups"}, {"frequency_cm-1": 268, "symmetry": "B3g", "relative_intensity": null, "raman_active": true, "kinetic_energy": "O 62%, Fe 20%, P 18%", "motion": "stretches Fe–O"}, {"frequency_cm-1": 270, "symmetry": "B2g", "relative_intensity": null, "raman_active": true, "kinetic_energy": "O 62%, P 23%", "motion": "shifts PO₄ groups"}, {"frequency_cm-1": 275, "symmetry": "B1u (∥ c)", "relative_intensity": 14, "raman_active": false, "kinetic_energy": "O 59%, Fe 34%", "motion": "stretches Fe–O"}, {"frequency_cm-1": 285, "symmetry": "Au", "relative_intensity": null, "raman_active": false, "kinetic_energy": "O 65%, Fe 33%"}, {"frequency_cm-1": 287, "symmetry": "B2u (∥ b)", "relative_intensity": 15, "raman_active": false, "kinetic_energy": "Fe 59%, O 39%"}, {"frequency_cm-1": 288, "symmetry": "B3u (∥ a)", "relative_intensity": 0, "raman_active": false, "kinetic_energy": "O 65%, Fe 26%", "motion": "stretches Fe–O"}, {"frequency_cm-1": 288, "symmetry": "B3g", "relative_intensity": null, "raman_active": true, "kinetic_energy": "O 84%", "motion": "turns PO₄ groups"}, {"frequency_cm-1": 289, "symmetry": "Ag", "relative_intensity": null, "raman_active": true, "kinetic_energy": "Fe 56%, O 35%"}, {"frequency_cm-1": 292, "symmetry": "Au", "relative_intensity": null, "raman_active": false, "kinetic_energy": "Fe 79%, O 21%"}, {"frequency_cm-1": 310, "symmetry": "B2u (∥ b)", "relative_intensity": 5, "raman_active": false, "kinetic_energy": "O 63%, Fe 30%", "motion": "stretches Fe–O"}, {"frequency_cm-1": 317, "symmetry": "B2g", "relative_intensity": null, "raman_active": true, "kinetic_energy": "O 50%, Fe 46%", "motion": "stretches Fe–O"}, {"frequency_cm-1": 323, "symmetry": "B1g", "relative_intensity": null, "raman_active": true, "kinetic_energy": "O 86%", "motion": "turns PO₄ groups"}, {"frequency_cm-1": 366, "symmetry": "B1u (∥ c)", "relative_intensity": 9, "raman_active": false, "kinetic_energy": "O 70%, Fe 18%", "motion": "stretches Fe–O"}, {"frequency_cm-1": 373, "symmetry": "B3u (∥ a)", "relative_intensity": 30, "raman_active": false, "kinetic_energy": "O 69%, Fe 21%", "motion": "stretches Fe–O"}, {"frequency_cm-1": 382, "symmetry": "B2g", "relative_intensity": null, "raman_active": true, "kinetic_energy": "O 95%", "motion": "bends PO₄ groups"}, {"frequency_cm-1": 386, "symmetry": "B3g", "relative_intensity": null, "raman_active": true, "kinetic_energy": "O 80%, P 19%", "motion": "turns PO₄ groups"}, {"frequency_cm-1": 398, "symmetry": "B2u (∥ b)", "relative_intensity": 4, "raman_active": false, "kinetic_energy": "O 91%", "motion": "bends PO₄ groups"}, {"frequency_cm-1": 412, "symmetry": "Au", "relative_intensity": null, "raman_active": false, "kinetic_energy": "O 95%", "motion": "bends PO₄ groups"}, {"frequency_cm-1": 430, "symmetry": "Ag", "relative_intensity": null, "raman_active": true, "kinetic_energy": "O 95%", "motion": "bends PO₄ groups"}, {"frequency_cm-1": 446, "symmetry": "B1g", "relative_intensity": null, "raman_active": true, "kinetic_energy": "O 98%", "motion": "bends PO₄ groups"}, {"frequency_cm-1": 448, "symmetry": "Ag", "relative_intensity": null, "raman_active": true, "kinetic_energy": "O 99%", "motion": "bends PO₄ groups"}, {"frequency_cm-1": 454, "symmetry": "B1u (∥ c)", "relative_intensity": 0, "raman_active": false, "kinetic_energy": "O 98%", "motion": "bends PO₄ groups"}, {"frequency_cm-1": 456, "symmetry": "Au", "relative_intensity": null, "raman_active": false, "kinetic_energy": "O 97%", "motion": "bends PO₄ groups"}, {"frequency_cm-1": 472, "symmetry": "B2u (∥ b)", "relative_intensity": 0, "raman_active": false, "kinetic_energy": "O 90%", "motion": "bends PO₄ groups"}, {"frequency_cm-1": 479, "symmetry": "B2g", "relative_intensity": null, "raman_active": true, "kinetic_energy": "O 95%", "motion": "bends PO₄ groups"}, {"frequency_cm-1": 483, "symmetry": "Ag", "relative_intensity": null, "raman_active": true, "kinetic_energy": "O 99%", "motion": "bends PO₄ groups"}, {"frequency_cm-1": 483, "symmetry": "Au", "relative_intensity": null, "raman_active": false, "kinetic_energy": "O 94%", "motion": "bends PO₄ groups"}, {"frequency_cm-1": 518, "symmetry": "B1g", "relative_intensity": null, "raman_active": true, "kinetic_energy": "O 74%, P 25%", "motion": "bends PO₄ groups"}, {"frequency_cm-1": 522, "symmetry": "B1u (∥ c)", "relative_intensity": 16, "raman_active": false, "kinetic_energy": "O 74%, P 25%", "motion": "bends PO₄ groups"}, {"frequency_cm-1": 533, "symmetry": "B3u (∥ a)", "relative_intensity": 9, "raman_active": false, "kinetic_energy": "O 69%, P 30%", "motion": "bends PO₄ groups"}, {"frequency_cm-1": 538, "symmetry": "B2g", "relative_intensity": null, "raman_active": true, "kinetic_energy": "O 71%, P 28%", "motion": "bends PO₄ groups"}, {"frequency_cm-1": 553, "symmetry": "B1g", "relative_intensity": null, "raman_active": true, "kinetic_energy": "O 74%, P 25%", "motion": "bends PO₄ groups"}, {"frequency_cm-1": 555, "symmetry": "B3g", "relative_intensity": null, "raman_active": true, "kinetic_energy": "O 80%, P 19%", "motion": "bends PO₄ groups"}, {"frequency_cm-1": 561, "symmetry": "B3u (∥ a)", "relative_intensity": 1, "raman_active": false, "kinetic_energy": "O 81%, P 16%", "motion": "bends PO₄ groups"}, {"frequency_cm-1": 572, "symmetry": "B3u (∥ a)", "relative_intensity": 0, "raman_active": false, "kinetic_energy": "O 74%, P 22%", "motion": "bends PO₄ groups"}, {"frequency_cm-1": 572, "symmetry": "B1u (∥ c)", "relative_intensity": 2, "raman_active": false, "kinetic_energy": "O 72%, P 25%", "motion": "bends PO₄ groups"}, {"frequency_cm-1": 572, "symmetry": "B3g", "relative_intensity": null, "raman_active": true, "kinetic_energy": "O 79%, P 20%", "motion": "bends PO₄ groups"}, {"frequency_cm-1": 586, "symmetry": "B3g", "relative_intensity": null, "raman_active": true, "kinetic_energy": "O 81%, P 19%", "motion": "bends PO₄ groups"}, {"frequency_cm-1": 590, "symmetry": "B2u (∥ b)", "relative_intensity": 23, "raman_active": false, "kinetic_energy": "O 76%, P 23%", "motion": "bends PO₄ groups"}, {"frequency_cm-1": 593, "symmetry": "Ag", "relative_intensity": null, "raman_active": true, "kinetic_energy": "O 71%, P 28%", "motion": "bends PO₄ groups"}, {"frequency_cm-1": 593, "symmetry": "B1u (∥ c)", "relative_intensity": 8, "raman_active": false, "kinetic_energy": "O 74%, P 25%", "motion": "bends PO₄ groups"}, {"frequency_cm-1": 604, "symmetry": "B2g", "relative_intensity": null, "raman_active": true, "kinetic_energy": "O 81%, P 19%", "motion": "bends PO₄ groups"}, {"frequency_cm-1": 614, "symmetry": "B2u (∥ b)", "relative_intensity": 3, "raman_active": false, "kinetic_energy": "O 81%, P 15%", "motion": "bends PO₄ groups"}, {"frequency_cm-1": 622, "symmetry": "Ag", "relative_intensity": null, "raman_active": true, "kinetic_energy": "O 75%, P 24%", "motion": "bends PO₄ groups"}, {"frequency_cm-1": 632, "symmetry": "Au", "relative_intensity": null, "raman_active": false, "kinetic_energy": "O 70%, P 24%", "motion": "bends PO₄ groups"}, {"frequency_cm-1": 878, "symmetry": "B1g", "relative_intensity": null, "raman_active": true, "kinetic_energy": "O 59%, P 40%", "motion": "stretches P–O antisymmetrically"}, {"frequency_cm-1": 888, "symmetry": "B3u (∥ a)", "relative_intensity": 100, "raman_active": false, "kinetic_energy": "O 56%, P 43%", "motion": "stretches P–O antisymmetrically"}, {"frequency_cm-1": 897, "symmetry": "B1u (∥ c)", "relative_intensity": 27, "raman_active": false, "kinetic_energy": "O 60%, P 39%", "motion": "stretches P–O antisymmetrically"}, {"frequency_cm-1": 919, "symmetry": "B2g", "relative_intensity": null, "raman_active": true, "kinetic_energy": "O 91%", "motion": "stretches P–O"}, {"frequency_cm-1": 921, "symmetry": "Au", "relative_intensity": null, "raman_active": false, "kinetic_energy": "O 89%", "motion": "stretches P–O"}, {"frequency_cm-1": 923, "symmetry": "B2u (∥ b)", "relative_intensity": 17, "raman_active": false, "kinetic_energy": "O 91%", "motion": "stretches P–O"}, {"frequency_cm-1": 941, "symmetry": "Ag", "relative_intensity": null, "raman_active": true, "kinetic_energy": "O 97%", "motion": "stretches P–O symmetrically"}, {"frequency_cm-1": 955, "symmetry": "B1u (∥ c)", "relative_intensity": 2, "raman_active": false, "kinetic_energy": "O 99%", "motion": "stretches P–O symmetrically"}, {"frequency_cm-1": 955, "symmetry": "B3g", "relative_intensity": null, "raman_active": true, "kinetic_energy": "O 61%, P 39%", "motion": "stretches P–O antisymmetrically"}, {"frequency_cm-1": 963, "symmetry": "Ag", "relative_intensity": null, "raman_active": true, "kinetic_energy": "O 99%", "motion": "stretches P–O symmetrically"}, {"frequency_cm-1": 991, "symmetry": "B3u (∥ a)", "relative_intensity": 37, "raman_active": false, "kinetic_energy": "O 58%, P 42%", "motion": "stretches P–O antisymmetrically"}, {"frequency_cm-1": 998, "symmetry": "B2g", "relative_intensity": null, "raman_active": true, "kinetic_energy": "O 64%, P 36%", "motion": "stretches P–O antisymmetrically"}, {"frequency_cm-1": 1014, "symmetry": "Ag", "relative_intensity": null, "raman_active": true, "kinetic_energy": "O 59%, P 41%", "motion": "stretches P–O antisymmetrically"}, {"frequency_cm-1": 1014, "symmetry": "Au", "relative_intensity": null, "raman_active": false, "kinetic_energy": "O 70%, P 29%", "motion": "stretches P–O antisymmetrically"}, {"frequency_cm-1": 1017, "symmetry": "B1u (∥ c)", "relative_intensity": 43, "raman_active": false, "kinetic_energy": "O 58%, P 42%", "motion": "stretches P–O antisymmetrically"}, {"frequency_cm-1": 1033, "symmetry": "B2u (∥ b)", "relative_intensity": 95, "raman_active": false, "kinetic_energy": "O 63%, P 37%", "motion": "stretches P–O antisymmetrically"}, {"frequency_cm-1": 1047, "symmetry": "B2u (∥ b)", "relative_intensity": 0, "raman_active": false, "kinetic_energy": "O 59%, P 41%", "motion": "stretches P–O antisymmetrically"}, {"frequency_cm-1": 1072, "symmetry": "Ag", "relative_intensity": null, "raman_active": true, "kinetic_energy": "O 63%, P 37%", "motion": "stretches P–O antisymmetrically"}, {"frequency_cm-1": 1075, "symmetry": "B1g", "relative_intensity": null, "raman_active": true, "kinetic_energy": "O 56%, P 44%", "motion": "stretches P–O antisymmetrically"}, {"frequency_cm-1": 1084, "symmetry": "B3g", "relative_intensity": null, "raman_active": true, "kinetic_energy": "O 55%, P 45%", "motion": "stretches P–O antisymmetrically"}, {"frequency_cm-1": 1088, "symmetry": "B2g", "relative_intensity": null, "raman_active": true, "kinetic_energy": "O 62%, P 38%", "motion": "stretches P–O antisymmetrically"}, {"frequency_cm-1": 1092, "symmetry": "B3g", "relative_intensity": null, "raman_active": true, "kinetic_energy": "O 58%, P 42%", "motion": "stretches P–O antisymmetrically"}, {"frequency_cm-1": 1096, "symmetry": "B3u (∥ a)", "relative_intensity": 4, "raman_active": false, "kinetic_energy": "O 55%, P 45%", "motion": "stretches P–O antisymmetrically"}, {"frequency_cm-1": 1098, "symmetry": "B1u (∥ c)", "relative_intensity": 61, "raman_active": false, "kinetic_energy": "O 56%, P 43%", "motion": "stretches P–O antisymmetrically"}]}, "structure": {"cell": {"a": 10.582, "b": 13.516, "c": 6.641}, "sites": [["Ba", "4e", 0, 0.25, 0.3913], ["Fe", "4a", 0, 0, 0], ["Fe", "8g", 0.25, 0.6319, 0.25], ["P", "4e", 0, 0.25, 0.8964], ["P", "8g", 0.25, 0.0716, 0.25], ["O", "8h", 0, 0.1563, 0.0269], ["O", "8i", 0.1174, 0.25, 0.7578], ["O", "16j", 0.1378, 0.0014, 0.7942], ["O", "16j", 0.2164, 0.1339, 0.4336]], "relaxed_in": "r²SCAN+U (U = 2.5 eV on Fe)", "starting_structure": "a calculated one from the Materials Project"}, "ground_state": {"method": "r²SCAN+U", "program": "dft", "energy_above_hull_meV_per_atom": 0, "magnetic_order": "ferrimagnetic", "kind_of_order_is_decided_in_this_method": false}, "notes_on_the_results": {"notes": ["The second strongest line, at 1033 cm⁻¹, is 95% as strong as the strongest, so a small error could make them change places.", "The Born charges, as means over directions and each element's atoms, are 2.73 for Ba, 2.98 for Fe, 3.75 for P and −1.91 for O. A line's dipole needn't follow from the mean Born charges, since their principal values run from 1.92 to 5.11 for Fe and from −3.35 to −1.07 for O.", "The remaining notes are on the crystal's structure and ground state.", "The magnetic order is undecided, since the lowest states are too close to rank with confidence.", "The gap depends on the order: in r²SCAN+U and on the same k-points, another state, with opposed spins and no net moment, has a gap that is 0.17 eV wider."]}, "run_times": {"this_property": ["r²SCAN+U finite-difference Γ-point phonons with their ground state (38 atoms, 32 k-points, spin-polarised): 30 min on 16 vCPUs (Intel Xeon).", "r²SCAN+U single point with Berry-phase polarisation, 35 runs (38 atoms, 5×5×5 k-mesh, spin-polarised): 35 s to 8.7 min each on 16 vCPUs, summing to 2.3 h.", "HSE06 single point (38 atoms, 12 k-points, spin-polarised): 15 min on 16 vCPUs (Intel Xeon).", "HSE06 DFPT permittivity and Born charges with their ground state (38 atoms, 12 k-points, further k-points of its own for the field's response, spin-polarised): 13 min on 32 vCPUs (Intel Xeon).", "Together these used 56 vCPU-hours."]}}